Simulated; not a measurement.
{"formula": "Zr3Fe3GaGe2", "space_group": "P-62m", "property": "magnetic moments under pressure", "method": {"name": "r²SCAN, from cells of slightly less and more volume with the shape and atoms relaxed, at 0 K", "program": "dft", "known_error": "In our tests of r²SCAN on three strongly magnetic metals, the net moment's fall with pressure was within 12% of the measured one in two of them, but three times too small in YFe₂, and in 29 crystals whose d ln m/d ln V was 1 or more, another meta-GGA found no magnetic order in half, and typically differed by a factor of two in the rest."}, "notes": ["The remaining notes are on the crystal's structure and ground state.", "r²SCAN puts the magnetic metals Cr, Fe and Co too low in energy beside many of their compounds, so one that has been made can seem unstable, most of all where that element is among its competing phases.", "A non-collinear magnetic order, of which none was calculated, may be lower.", "r²SCAN can give a metal moments that are too large, or that the real one lacks, and can choose the wrong order."], "caution": "Some of these results are doubtful; see the notes after them.", "structure": {"cell": {"a": 6.752, "c": 3.732}, "sites": [["Zr", "3f", 0.4112, 0, 0], ["Fe", "3g", 0.7544, 0, 0.5], ["Ga", "1a", 0, 0, 0], ["Ge", "2d", "1/3", "2/3", 0.5]], "relaxed_in": "r²SCAN", "starting_structure": "a calculated one, made by putting other elements into a structure from the Materials Project or the Crystallography Open Database and relaxing it with the learned potential PET-OMat"}, "values": {"log_moment_slope_with_log_volume": 0.92, "hydrostatic_bulk_modulus_GPa": 134}, "ground_state": {"method": "r²SCAN", "program": "dft", "energy_above_hull_meV_per_atom": 51, "magnetic_order": "antiferromagnetic"}, "notes_on_the_results": {"notes": ["With 2% less and more volume (steps of 0.02 in ln V), and the shape and atoms relaxed, in the same magnetic order, the pressure changes by +2.77 and −2.58 GPa, which is a bulk modulus of 134 GPa. Each 1% of volume changes a by 0.31% and c by 0.38%.", "The integral of the spin density's size, which is 1.09 μB per atom, changes by −1.92% when squeezed and by +1.75% when stretched, so d ln m/d ln V is 0.92.", "Its elastic constants didn't settle whether the structure is mechanically stable, and these results are for it with its symmetry kept.", "The remaining notes are on the crystal's structure and ground state.", "In its magnetic order, a distortion shifts atoms by up to 0.04 Å, which is averaged out in the structure that is given."]}, "run_times": {"this_property": ["r²SCAN relaxation in a fixed cell, 8 runs (18 atoms, 300 k-points, spin-polarised): from 53 s (4 steps) to 4.9 min (5 steps) on 16 vCPUs, summing to 16 min."]}}